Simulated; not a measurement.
{"formula": "ScTi2TaN4", "space_group": "P2/m", "property": "Bader charges", "method": {"name": "r²SCAN, with Bader's analysis of the density", "program": "our DFT code", "known_error": "In our tests on over 100 crystals, our DFT code's and VASP's mean charges of an element differed by 0.01 e in the median, and by about 0.3 e at most, in perchlorates, where our DFT code's match a calculation with all the electrons."}, "notes": ["A Bader charge is not an oxidation state: in a salt it's usually smaller, and in an alloy it also counts how the atoms share the space.", "Our own script averages the atoms' charges, and gives any maximum of the density on a bond between two like atoms of a non-metal or metalloid to those atoms.", "Electrons between the atoms, as in an electride, count as an atom's unless the density has a maximum there.", "The values leave out spin–orbit coupling."], "structure": {"cell": {"a": 5.288, "b": 3.061, "c": 5.318, "beta": 109.3}, "sites": [["Sc", "1a", 0, 0, 0], ["Ti", "1e", 0.5, 0.5, 0], ["Ti", "1g", 0.5, 0, 0.5], ["Ta", "1f", 0, 0.5, 0.5], ["N", "2m", 0.2561, 0, 0.7495], ["N", "2n", 0.2577, 0.5, 0.257]], "relaxed_in": "r²SCAN", "starting_structure": "a calculated one from the Alexandria database"}, "values": {"mean_charges_e": {"Sc": 1.76, "Ti": 1.81, "Ta": 2.11, "N": -1.87}, "mean_basin_volumes_Å3": {"Sc": 8.2, "Ti": 8.0, "Ta": 10.8, "N": 11.6}}, "ground_state": {"method": "r²SCAN", "program": "our DFT code", "energy_above_hull_meV_per_atom": 99, "magnetic_order": "none"}, "run_times": {"this_property": ["Our DFT code, r²SCAN single point with Bader charges (8 atoms, 1,024 k-points): 6 s on 16 vCPUs (AMD EPYC)."]}}